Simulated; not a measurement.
{"formula": "MnCuAuGa", "space_group": "F-43m", "property": "magnetic ground state among collinear orders", "method": {"name": "r²SCAN", "program": "dft", "known_error": "On metals of V to Ni other than oxides and halides in our tests, it told rightly whether a magnet has a net moment or is an antiferromagnet in 82 of 96, made strong magnets' net moments 14% too large on average, and gave moments to 13 of 22 that have no magnetic order. Its competing phases and elements may have used any of our builds. Put on one zero, their energies agreed within 0.13 meV per atom in nine of ten, but about one magnetic run in fifty ended in another state."}, "notes": ["The moments are spins alone, and a site's is that within a sphere whose radius is about 0.4 of its atom's shortest bond.", "The values with spin–orbit coupling rest on a further run, with no atom moved and the spins started along c. All the others leave it out.", "Moments that are too large can reverse the polarisation's sign, as they do in iron.", "In our tests r²SCAN made most magnetic metals' net moments too large, a few by over half. A weak moment can be several times too large, and even a large one may not be real."], "caution": "Some of these results are doubtful; see the notes after them.", "structure": {"cell": {"a": 6.184}, "sites": [["Mn", "4a", 0, 0, 0], ["Cu", "4c", 0.25, 0.25, 0.25], ["Au", "4d", 0.75, 0.75, 0.75], ["Ga", "4b", 0.5, 0.5, 0.5]], "relaxed_in": "r²SCAN", "starting_structure": "a calculated one from the Open Quantum Materials Database"}, "values": {"magnetic_order": "ferromagnetic", "kind_of_order_is_decided_in_this_method": true, "net_moment_μB_per_formula_unit": 4.09, "magnetisation_T": 0.81, "site_moments_μB": {"Mn": 4.01, "Au": 0.05, "Ga": -0.05}, "spin_polarisation_at_fermi_level_percent": -21, "with_spin_orbit": {"sizes_of_spin_moments_μB": {"Mn": 4.0}, "net_spin_moment_μB_per_formula_unit": 4.06}, "without_it_on_the_same_k_points": {"sizes_of_spin_moments_μB": {"Mn": 4.0}, "net_spin_moment_μB_per_formula_unit": 4.05}, "list_of_orders": [{"order": "parallel spins", "energy_meV_per_magnetic_atom": 0}, {"order": "spins opposed in 1/4 of the Mn–Mn pairs at 4.37 Å and half at 6.18 Å", "energy_meV_per_magnetic_atom": 23}, {"order": "spins opposed in 2/3 of the Mn–Mn pairs at 4.37 Å and none at 6.18 Å", "energy_meV_per_magnetic_atom": 65}, {"order": "spins opposed in half of the Mn–Mn pairs at 4.37 Å and all at 6.18 Å", "energy_meV_per_magnetic_atom": 109}]}, "ground_state": {"method": "r²SCAN", "program": "dft", "energy_above_hull_meV_per_atom": 77}, "notes_on_the_results": {"notes": ["By their coarse meshes of k-points, the list's energies can be several meV off.", "The polarisation is averaged over about 0.1 eV, and is negative since it favours the minority spin.", "In a separate calculation of its elastic constants at 0 K, a strain lowered the structure's energy, so it came out mechanically unstable. These values are for it undistorted.", "This is the lowest state found from five collinear starts. The list's distances and energies, per Mn, are from rougher runs with fewer k-points, on the structure relaxed from parallel spins. With the two compared states relaxed and with the full k-points, the best other state (spins opposed in 2/3 of the pairs at 4.37 Å and none at 6.18 Å) lies 4.1 meV per Mn higher. That state (spins opposed in 2/3 of the pairs at 4.37 Å and none at 6.18 Å) ends in a cell of another shape, which differs from this one by a strain of up to 9%, so the difference isn't a coupling of the spins alone. The list leaves out further states, from +119 up.", "A start with parallel spins that is relaxed from the best other state's structure reaches no clearly lower form."]}}